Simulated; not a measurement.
{"material": "amorphous Zr₀.₆Ta₀.₄O₂.₂ on Si", "family": "amorphous insulators on silicon, germanium and other cubic channels", "design": {"channel": "Si", "host": "Zr", "guest": "Ta", "share": 0.4, "nitrogen": 0}, "what": "one periodic stack of amorphous Zr₀.₆Ta₀.₄O₂.₂ and Si(001), with two interfaces", "formula": "Ta14Zr21O93Si88", "method": "A stack is periodic, with two abrupt interfaces on Si(001), and has no native oxide, interlayer, hydrogen or fixed charge. The insulator has just enough extra anions to take the electrons of the faces' cut bonds. The insulator was melted and quenched between the faces by the learned potential PET-MAD, with every mass set to 25 u, under restraints that keep the channel whole, its back bonds free of anions, the anions apart and the film unpolarised. Then r²SCAN relaxed it for up to about eight steps at one k-point, with the channel's inner planes held, and lined up the two sides by the potentials at their atoms. The insulator's edges are medians over 6 cells of the glass alone, which PET-MAD quenched and r²SCAN relaxed. They are from PBE0 with 1/ε∞ of exact exchange, in one snapshot of PET-MAD's zero-point and 300 K vibrations. The channel's edges are HSE06's at r²SCAN's lattice, with the valence edge raised as spin–orbit coupling raises r²SCAN's. The code is our DFT code, but for the channel's lattice and spin–orbit shift and the glass's ε∞, which are VASP's.", "check_against_measurements": {"summary": "This method failed its check, against internal photoemission from one group on 12 channels and photoemission from seven groups on silicon. Between channels, a change in the insulator's conduction edge over the channel's valence edge was 0.68 eV off (root mean square), where 0.5 was allowed and predicting no change gives 0.70. A change of insulator was 0.69 eV off for electrons, against 0.64, and 0.87 for holes, against 0.92. Without silica, both were about twice as far off as predicting no change. Against internal photoemission, the conduction edges of insulators other than silica lay 0.5 eV too low on silicon, on average, and 0.5 eV too high on germanium. Barriers for holes were 0.7 eV too high on average, and Al₂O₃'s and HfO₂'s on silicon 0.9 to 2.3 eV too high. Nine of the alloy channels weren't compared, SiGe among them. The channel's gap, which the barrier for electrons subtracts, is unchecked, as are the density, the permittivity and the bonds.", "properties": {}}, "caveats": ["The potential feels no long-range field, and it sets where the ions near the interface end up, and so the interface's dipole. Melting eight pairs again in r²SCAN moved their mean barriers by up to 0.7 eV, and the standard errors leave that out.", "A stack has a gap if r²SCAN gives it over 0.3 eV at its one k-point. The others are averaged in, and the mean is unsound if they are the majority.", "By our own rule, a cell is partly crystallised if its cations' strongest Bragg peak is over half a perfect crystal's. Glassy ones have 0.15 to 0.4 of it, and some lie between.", "The hybrid's gaps of these glasses can miss those of real films by about 2 eV either way. Silica's is 9.9 eV against a measured 8.9 (Afanas'ev and Stesmans, 2000)."], "why_null": "On silicon, melts by this potential put the conduction edges of Al₂O₃, AlN and ZrO₂ 0.9 to 1.7 eV below those from internal photoemission, so such melts' barriers are left null where the cations are mostly Al or mostly Zr.", "against_photoemission": "This very pair wasn't compared. In the check's ZrO₂ on Si, the insulator's conduction edge over the channel's valence edge is 0.57 eV below the median of 3 series of measurements (whose values span 1.0 eV), and the barrier for holes is 0.30 eV above the median of 3 series of measurements (whose values span 0.6 eV). This design may miss by another amount.", "this_stack": {"electron_barrier_ev": null, "hole_barrier_ev": null, "r2scan_gap_at_one_k_point_ev": 1.222}, "mean_of_all_stacks": {"electron_barrier_ev": null, "hole_barrier_ev": null, "percent_with_a_gap": 90.0}, "partly_crystallised": false, "strongest_bragg_peak_of_the_cations": 0.236, "mean_atom_of_the_channel_faces": {"bonds_to_insulator_anions": 2.0, "bonds_to_insulator_cations": 0.0, "bonds_along_the_face": 0.0, "share_with_under_four_bonds": 0.0}, "largest_force_left_ev_angstrom": 0.076, "quench_ps": 13.8, "structure_from_learned_potential": {"lattice_angstrom": [[10.88, 0.0, 0.0], [0.0, 10.88, 0.0], [0.0, 0.0, 30.871]], "sites_fractional": [["Si", 0.0272, 0.0185, 0.4444], ["Si", 0.2492, 0.218, 0.4444], ["Si", 0.0226, 0.5141, 0.4413], ["Si", 0.2329, 0.7243, 0.4411], ["Si", 0.5171, 0.0277, 0.4431], ["Si", 0.7177, 0.2406, 0.4402], ["Si", 0.5225, 0.5206, 0.4422], ["Si", 0.738, 0.7195, 0.4363], ["Si", 0.1347, 0.3672, 0.4015], ["Si", 0.3801, 0.1222, 0.3944], ["Si", 0.1246, 0.8721, 0.3992], ["Si", 0.3821, 0.6286, 0.3977], ["Si", 0.6156, 0.3752, 0.394], ["Si", 0.8753, 0.1275, 0.4023], ["Si", 0.6215, 0.8725, 0.4005], ["Si", 0.8779, 0.6121, 0.3941], ["Si", 0.001, 0.2503, 0.3555], ["Si", 0.2492, 0.9962, 0.3533], ["Si", 0.9993, 0.7495, 0.3532], ["Si", 0.2533, 0.4976, 0.3549], ["Si", 0.4958, 0.2502, 0.3504], ["Si", 0.752, 0.9989, 0.3559], ["Si", 0.5003, 0.7545, 0.3529], ["Si", 0.748, 0.4944, 0.3512], ["Si", 0.125, 0.125, 0.3084], ["Si", 0.375, 0.375, 0.3084], ["Si", 0.125, 0.625, 0.3084], ["Si", 0.375, 0.875, 0.3084], ["Si", 0.625, 0.125, 0.3084], ["Si", 0.875, 0.375, 0.3084], ["Si", 0.625, 0.625, 0.3084], ["Si", 0.875, 0.875, 0.3084], ["Si", 0.0, 0.0, 0.2643], ["Si", 0.25, 0.25, 0.2643], ["Si", 0.0, 0.5, 0.2643], ["Si", 0.25, 0.75, 0.2643], ["Si", 0.5, 0.0, 0.2643], ["Si", 0.75, 0.25, 0.2643], ["Si", 0.5, 0.5, 0.2643], ["Si", 0.75, 0.75, 0.2643], ["Si", 0.125, 0.375, 0.2203], ["Si", 0.375, 0.125, 0.2203], ["Si", 0.125, 0.875, 0.2203], ["Si", 0.375, 0.625, 0.2203], ["Si", 0.625, 0.375, 0.2203], ["Si", 0.875, 0.125, 0.2203], ["Si", 0.625, 0.875, 0.2203], ["Si", 0.875, 0.625, 0.2203], ["Si", 0.0, 0.25, 0.1762], ["Si", 0.25, 0.0, 0.1762], ["Si", 0.0, 0.75, 0.1762], ["Si", 0.25, 0.5, 0.1762], ["Si", 0.5, 0.25, 0.1762], ["Si", 0.75, 0.0, 0.1762], ["Si", 0.5, 0.75, 0.1762], ["Si", 0.75, 0.5, 0.1762], ["Si", 0.125, 0.125, 0.1322], ["Si", 0.375, 0.375, 0.1322], ["Si", 0.125, 0.625, 0.1322], ["Si", 0.375, 0.875, 0.1322], ["Si", 0.625, 0.125, 0.1322], ["Si", 0.875, 0.375, 0.1322], ["Si", 0.625, 0.625, 0.1322], ["Si", 0.875, 0.875, 0.1322], ["Si", 0.0023, 0.9966, 0.0868], ["Si", 0.2435, 0.2557, 0.0893], ["Si", 0.0012, 0.5033, 0.0864], ["Si", 0.2469, 0.7491, 0.0855], ["Si", 0.502, 0.0007, 0.0902], ["Si", 0.7473, 0.2524, 0.0885], ["Si", 0.503, 0.5016, 0.0879], ["Si", 0.7514, 0.7473, 0.0875], ["Si", 0.1283, 0.381, 0.0414], ["Si", 0.3723, 0.1281, 0.0506], ["Si", 0.1185, 0.8694, 0.0382], ["Si", 0.3822, 0.6259, 0.043], ["Si", 0.6302, 0.3816, 0.0431], ["Si", 0.8745, 0.1281, 0.0465], ["Si", 0.628, 0.879, 0.0463], ["Si", 0.8756, 0.626, 0.0409], ["Si", 0.9825, 0.2649, 0.0026], ["Si", 0.2766, 0.9852, 0.0057], ["Si", 0.9618, 0.7706, 0.991], ["Si", 0.2815, 0.483, 0.9983], ["Si", 0.4767, 0.2696, 0.0084], ["Si", 0.7652, 0.99, 0.0027], ["Si", 0.4878, 0.7776, 0.002], ["Si", 0.7797, 0.4779, 0.9962], ["O", 0.2787, 0.7513, 0.4916], ["O", 0.3787, 0.6053, 0.695], ["O", 0.715, 0.0345, 0.9555], ["O", 0.0135, 0.1654, 0.7413], ["O", 0.8798, 0.233, 0.6702], ["O", 0.3343, 0.2065, 0.9034], ["Zr", 0.8568, 0.7027, 0.8847], ["O", 0.2605, 0.045, 0.9584], ["O", 0.9865, 0.6666, 0.7532], ["Zr", 0.436, 0.6414, 0.6334], ["Ta", 0.2909, 0.0223, 0.8979], ["O", 0.7937, 0.6478, 0.5428], ["Ta", 0.2983, 0.2548, 0.8351], ["O", 0.8287, 0.7887, 0.4695], ["O", 0.6994, 0.5662, 0.7425], ["O", 0.9736, 0.4763, 0.4898], ["Zr", 0.8864, 0.7948, 0.5305], ["O", 0.8736, 0.0344, 0.8876], ["O", 0.3853, 0.3204, 0.6977], ["O", 0.2963, 0.2885, 0.7757], ["Ta", 0.0026, 0.4037, 0.8369], ["O", 0.6944, 0.8409, 0.8909], ["O", 0.3769, 0.3695, 0.9887], ["Ta", 0.7044, 0.0178, 0.8939], ["O", 0.2287, 0.7673, 0.5954], ["O", 0.4183, 0.8202, 0.6591], ["O", 0.1528, 0.4747, 0.7138], ["O", 0.5527, 0.4025, 0.9102], ["O", 0.3004, 0.0823, 0.8357], ["Zr", 0.5071, 0.2978, 0.6439], ["O", 0.2507, 0.5443, 0.9504], ["O", 0.0561, 0.6987, 0.5353], ["O", 0.9565, 0.7268, 0.9408], ["O", 0.3191, 0.2414, 0.4907], ["O", 0.6827, 0.2302, 0.6108], ["Zr", 0.0216, 0.5852, 0.6954], ["O", 0.6827, 0.0315, 0.827], ["O", 0.003, 0.6581, 0.6302], ["O", 0.1941, 0.6777, 0.8643], ["O", 0.7732, 0.9357, 0.5477], ["O", 0.2188, 0.0527, 0.5586], ["Zr", 0.1096, 0.7085, 0.8022], ["O", 0.9933, 0.9743, 0.4946], ["Ta", 0.0808, 0.8059, 0.6288], ["Ta", 0.7235, 0.5374, 0.6799], ["O", 0.835, 0.6815, 0.6874], ["O", 0.464, 0.5021, 0.783], ["O", 0.142, 0.1134, 0.4526], ["Ta", 0.0405, 0.3942, 0.5439], ["O", 0.7445, 0.3359, 0.4788], ["Zr", 0.3785, 0.1127, 0.5358], ["O", 0.6821, 0.9619, 0.6337], ["Zr", 0.7394, 0.4855, 0.5196], ["O", 0.0319, 0.3494, 0.6035], ["Zr", 0.5804, 0.9163, 0.7845], ["Zr", 0.6222, 0.5628, 0.8006], ["O", 0.9542, 0.7592, 0.8377], ["Ta", 0.2974, 0.5728, 0.8913], ["O", 0.4768, 0.2584, 0.8405], ["Zr", 0.6408, 0.2089, 0.8079], ["O", 0.742, 0.2228, 0.7527], ["O", 0.2704, 0.6486, 0.7679], ["Ta", 0.5035, 0.8112, 0.8925], ["O", 0.6848, 0.3927, 0.8239], ["Ta", 0.2218, 0.6724, 0.5428], ["O", 0.7497, 0.5209, 0.9474], ["O", 0.6733, 0.8914, 0.7244], ["O", 0.0663, 0.2417, 0.5241], ["Ta", 0.8899, 0.2796, 0.731], ["Zr", 0.3777, 0.1545, 0.7289], ["Zr", 0.0033, 0.1577, 0.8976], ["O", 0.4556, 0.4727, 0.4855], ["Zr", 0.7394, 0.4284, 0.8886], ["O", 0.8915, 0.3013, 0.8802], ["O", 0.4893, 0.1129, 0.6747], ["O", 0.6852, 0.7556, 0.7936], ["O", 0.1289, 0.6182, 0.4497], ["O", 0.4868, 0.834, 0.8321], ["O", 0.1045, 0.5151, 0.8118], ["O", 0.3771, 0.8769, 0.9993], ["O", 0.3919, 0.6234, 0.5658], ["O", 0.8792, 0.3664, 0.9885], ["O", 0.1142, 0.265, 0.8521], ["O", 0.6105, 0.6387, 0.6488], ["Ta", 0.5093, 0.2429, 0.9069], ["O", 0.8916, 0.4477, 0.7084], ["O", 0.6015, 0.4501, 0.5564], ["O", 0.5121, 0.0105, 0.8985], ["O", 0.9143, 0.9145, 0.7536], ["O", 0.6491, 0.6049, 0.4602], ["O", 0.2414, 0.0516, 0.7151], ["O", 0.8818, 0.1383, 0.581], ["O", 0.8617, 0.3868, 0.5543], ["O", 0.5301, 0.1983, 0.9659], ["O", 0.4524, 0.6399, 0.883], ["O", 0.0038, 0.8964, 0.5807], ["O", 0.4274, 0.4552, 0.6219], ["O", 0.1994, 0.4902, 0.5431], ["Zr", 0.5492, 0.935, 0.6788], ["O", 0.1252, 0.0191, 0.8881], ["Zr", 0.4225, 0.4357, 0.5506], ["O", 0.6719, 0.2033, 0.8841], ["O", 0.0292, 0.1975, 0.9586], ["O", 0.0345, 0.9377, 0.6664], ["O", 0.8062, 0.4609, 0.6316], ["O", 0.4349, 0.0024, 0.4856], ["Zr", 0.0644, 0.9894, 0.7275], ["Ta", 0.7045, 0.0535, 0.5844], ["Ta", 0.8541, 0.3007, 0.615], ["O", 0.9203, 0.356, 0.7889], ["O", 0.5468, 0.0596, 0.5629], ["O", 0.6245, 0.1293, 0.456], ["O", 0.5194, 0.1127, 0.7712], ["O", 0.2953, 0.4243, 0.8635], ["O", 0.8702, 0.8883, 0.9921], ["O", 0.4156, 0.2617, 0.5762], ["Zr", 0.8172, 0.7672, 0.7458], ["O", 0.3356, 0.8549, 0.9038], ["O", 0.16, 0.7399, 0.6833], ["O", 0.5357, 0.7586, 0.9529], ["O", 0.7021, 0.6001, 0.8641], ["Zr", 0.3037, 0.7773, 0.7234], ["Zr", 0.0386, 0.062, 0.5503], ["Zr", 0.3244, 0.4731, 0.7381], ["O", 0.6211, 0.3922, 0.6806], ["O", 0.9184, 0.5239, 0.8731], ["O", 0.4402, 0.9026, 0.7392], ["O", 0.1654, 0.8583, 0.7643]]}, "structure_after_r2scan": {"lattice_angstrom": [[10.88, 0.0, 0.0], [0.0, 10.88, 0.0], [0.0, 0.0, 30.871]], "sites_fractional": [["Si", 0.0277, 0.0199, 0.4431], ["Si", 0.2479, 0.2198, 0.4437], ["Si", 0.0202, 0.5156, 0.4404], ["Si", 0.2315, 0.7236, 0.4395], ["Si", 0.5166, 0.0285, 0.442], ["Si", 0.7183, 0.239, 0.4389], ["Si", 0.5211, 0.5216, 0.4403], ["Si", 0.7365, 0.7202, 0.4347], ["Si", 0.1326, 0.3677, 0.4016], ["Si", 0.3794, 0.1236, 0.3942], ["Si", 0.1237, 0.8724, 0.3987], ["Si", 0.3814, 0.6293, 0.3965], ["Si", 0.6154, 0.3742, 0.3938], ["Si", 0.8757, 0.1273, 0.4017], ["Si", 0.6195, 0.8731, 0.4002], ["Si", 0.8767, 0.6127, 0.3933], ["Si", 0.001, 0.2499, 0.3549], ["Si", 0.2494, 0.9967, 0.3529], ["Si", 0.9993, 0.7492, 0.3525], ["Si", 0.252, 0.4971, 0.3545], ["Si", 0.4959, 0.25, 0.35], ["Si", 0.7515, 0.9988, 0.3555], ["Si", 0.5006, 0.7549, 0.3521], ["Si", 0.747, 0.4937, 0.3507], ["Si", 0.125, 0.125, 0.3084], ["Si", 0.375, 0.375, 0.3084], ["Si", 0.125, 0.625, 0.3084], ["Si", 0.375, 0.875, 0.3084], ["Si", 0.625, 0.125, 0.3084], ["Si", 0.875, 0.375, 0.3084], ["Si", 0.625, 0.625, 0.3084], ["Si", 0.875, 0.875, 0.3084], ["Si", 0.0, 0.0, 0.2643], ["Si", 0.25, 0.25, 0.2643], ["Si", 0.0, 0.5, 0.2643], ["Si", 0.25, 0.75, 0.2643], ["Si", 0.5, 0.0, 0.2643], ["Si", 0.75, 0.25, 0.2643], ["Si", 0.5, 0.5, 0.2643], ["Si", 0.75, 0.75, 0.2643], ["Si", 0.125, 0.375, 0.2203], ["Si", 0.375, 0.125, 0.2203], ["Si", 0.125, 0.875, 0.2203], ["Si", 0.375, 0.625, 0.2203], ["Si", 0.625, 0.375, 0.2203], ["Si", 0.875, 0.125, 0.2203], ["Si", 0.625, 0.875, 0.2203], ["Si", 0.875, 0.625, 0.2203], ["Si", 0.0, 0.25, 0.1762], ["Si", 0.25, 0.0, 0.1762], ["Si", 0.0, 0.75, 0.1762], ["Si", 0.25, 0.5, 0.1762], ["Si", 0.5, 0.25, 0.1762], ["Si", 0.75, 0.0, 0.1762], ["Si", 0.5, 0.75, 0.1762], ["Si", 0.75, 0.5, 0.1762], ["Si", 0.125, 0.125, 0.1322], ["Si", 0.375, 0.375, 0.1322], ["Si", 0.125, 0.625, 0.1322], ["Si", 0.375, 0.875, 0.1322], ["Si", 0.625, 0.125, 0.1322], ["Si", 0.875, 0.375, 0.1322], ["Si", 0.625, 0.625, 0.1322], ["Si", 0.875, 0.875, 0.1322], ["Si", 0.0018, 0.9961, 0.0867], ["Si", 0.2439, 0.2552, 0.0892], ["Si", 0.0005, 0.5035, 0.0862], ["Si", 0.2465, 0.7498, 0.0854], ["Si", 0.5014, 0.0011, 0.09], ["Si", 0.7474, 0.252, 0.0885], ["Si", 0.5023, 0.5018, 0.0877], ["Si", 0.751, 0.748, 0.0873], ["Si", 0.1274, 0.3803, 0.0411], ["Si", 0.3715, 0.1272, 0.0499], ["Si", 0.1172, 0.8692, 0.0375], ["Si", 0.3811, 0.6267, 0.0424], ["Si", 0.6289, 0.3802, 0.0429], ["Si", 0.8738, 0.127, 0.0461], ["Si", 0.6272, 0.8796, 0.0457], ["Si", 0.8738, 0.6256, 0.0402], ["Si", 0.9812, 0.2646, 0.0027], ["Si", 0.2757, 0.9844, 0.0054], ["Si", 0.9595, 0.7694, 0.9905], ["Si", 0.2799, 0.4827, 0.9985], ["Si", 0.4751, 0.27, 0.0081], ["Si", 0.7652, 0.9893, 0.0022], ["Si", 0.4867, 0.7785, 0.0017], ["Si", 0.7777, 0.4757, 0.9965], ["O", 0.2795, 0.7516, 0.49], ["O", 0.3745, 0.6046, 0.6928], ["O", 0.7138, 0.0362, 0.9549], ["O", 0.0125, 0.1656, 0.7402], ["O", 0.8785, 0.2329, 0.669], ["O", 0.3304, 0.2078, 0.9019], ["Zr", 0.8538, 0.705, 0.8839], ["O", 0.2573, 0.0473, 0.958], ["O", 0.9858, 0.6659, 0.7518], ["Zr", 0.4371, 0.6413, 0.6321], ["Ta", 0.2879, 0.0232, 0.898], ["O", 0.7939, 0.6484, 0.5414], ["Ta", 0.2951, 0.255, 0.834], ["O", 0.8259, 0.7897, 0.4684], ["O", 0.6995, 0.5659, 0.7421], ["O", 0.9672, 0.4789, 0.4889], ["Zr", 0.8826, 0.7973, 0.5292], ["O", 0.8704, 0.0376, 0.8852], ["O", 0.3831, 0.3203, 0.6956], ["O", 0.2946, 0.2884, 0.7743], ["Ta", 0.9987, 0.4041, 0.8361], ["O", 0.693, 0.8421, 0.8899], ["O", 0.3767, 0.3707, 0.9879], ["Ta", 0.7024, 0.0192, 0.8936], ["O", 0.2254, 0.7725, 0.593], ["O", 0.4198, 0.8198, 0.6576], ["O", 0.1504, 0.4729, 0.711], ["O", 0.5478, 0.4046, 0.9085], ["O", 0.2953, 0.0832, 0.835], ["Zr", 0.505, 0.2959, 0.6418], ["O", 0.2473, 0.5424, 0.9501], ["O", 0.0549, 0.7046, 0.5338], ["O", 0.9546, 0.7248, 0.9397], ["O", 0.3179, 0.244, 0.4904], ["O", 0.6805, 0.2315, 0.61], ["Zr", 0.02, 0.5868, 0.6937], ["O", 0.6776, 0.033, 0.8262], ["O", 0.0029, 0.6585, 0.6283], ["O", 0.1908, 0.6766, 0.8633], ["O", 0.7661, 0.9357, 0.5465], ["O", 0.2155, 0.056, 0.5575], ["Zr", 0.1078, 0.7084, 0.8013], ["O", 0.9907, 0.9768, 0.4935], ["Ta", 0.0788, 0.8076, 0.6264], ["Ta", 0.7221, 0.5346, 0.6797], ["O", 0.8353, 0.6801, 0.6866], ["O", 0.4625, 0.5045, 0.7804], ["O", 0.1441, 0.1121, 0.4525], ["Ta", 0.0377, 0.3939, 0.5426], ["O", 0.746, 0.3332, 0.4779], ["Zr", 0.377, 0.1134, 0.5346], ["O", 0.6832, 0.9608, 0.6335], ["Zr", 0.7423, 0.4869, 0.5164], ["O", 0.0306, 0.3411, 0.6016], ["Zr", 0.5784, 0.9153, 0.7842], ["Zr", 0.6196, 0.5636, 0.8002], ["O", 0.95, 0.7586, 0.8358], ["Ta", 0.2933, 0.572, 0.8911], ["O", 0.4736, 0.2577, 0.8393], ["Zr", 0.6376, 0.2096, 0.8069], ["O", 0.7403, 0.2209, 0.7516], ["O", 0.2662, 0.6472, 0.7657], ["Ta", 0.5014, 0.81, 0.8926], ["O", 0.6805, 0.3934, 0.8231], ["Ta", 0.2197, 0.6741, 0.5406], ["O", 0.7463, 0.5171, 0.9472], ["O", 0.6732, 0.8917, 0.7242], ["O", 0.0608, 0.2429, 0.5209], ["Ta", 0.8878, 0.2787, 0.7299], ["Zr", 0.3754, 0.1553, 0.7274], ["Zr", 0.0012, 0.1591, 0.8972], ["O", 0.4504, 0.4763, 0.4836], ["Zr", 0.7368, 0.4295, 0.8885], ["O", 0.8892, 0.3028, 0.8799], ["O", 0.4874, 0.112, 0.6738], ["O", 0.6842, 0.7553, 0.7927], ["O", 0.1275, 0.6184, 0.4497], ["O", 0.4872, 0.8318, 0.8317], ["O", 0.1005, 0.5147, 0.8104], ["O", 0.3764, 0.8776, 0.9958], ["O", 0.3872, 0.6229, 0.5653], ["O", 0.8778, 0.365, 0.9877], ["O", 0.1112, 0.2664, 0.8512], ["O", 0.6109, 0.6376, 0.6488], ["Ta", 0.5057, 0.2444, 0.9063], ["O", 0.8901, 0.4472, 0.7081], ["O", 0.6019, 0.4511, 0.5524], ["O", 0.5102, 0.0108, 0.8975], ["O", 0.9147, 0.9128, 0.7514], ["O", 0.6481, 0.6052, 0.4587], ["O", 0.2424, 0.0474, 0.7139], ["O", 0.8766, 0.1382, 0.5795], ["O", 0.8597, 0.3883, 0.5538], ["O", 0.5272, 0.1998, 0.9648], ["O", 0.4478, 0.6404, 0.8829], ["O", 0.9977, 0.8991, 0.5794], ["O", 0.4319, 0.4554, 0.6202], ["O", 0.1937, 0.4926, 0.5418], ["Zr", 0.5494, 0.9347, 0.6781], ["O", 0.1223, 0.0195, 0.8876], ["Zr", 0.4235, 0.4372, 0.5482], ["O", 0.6685, 0.2045, 0.8836], ["O", 0.0273, 0.1985, 0.9579], ["O", 0.0377, 0.9412, 0.6642], ["O", 0.8085, 0.4613, 0.6314], ["O", 0.4346, 0.0043, 0.4851], ["Zr", 0.0636, 0.99, 0.7257], ["Ta", 0.7014, 0.0527, 0.584], ["Ta", 0.8523, 0.3008, 0.6137], ["O", 0.917, 0.3546, 0.7881], ["O", 0.5422, 0.0593, 0.5641], ["O", 0.6245, 0.129, 0.4555], ["O", 0.5167, 0.1132, 0.7695], ["O", 0.2931, 0.4249, 0.862], ["O", 0.8684, 0.8882, 0.989], ["O", 0.4162, 0.264, 0.5747], ["Zr", 0.816, 0.7657, 0.745], ["O", 0.334, 0.856, 0.9028], ["O", 0.1576, 0.7407, 0.6814], ["O", 0.5361, 0.7579, 0.9523], ["O", 0.6979, 0.601, 0.8637], ["Zr", 0.3012, 0.7773, 0.7217], ["Zr", 0.0364, 0.0651, 0.5487], ["Zr", 0.3205, 0.4728, 0.736], ["O", 0.62, 0.3912, 0.6793], ["O", 0.9129, 0.5251, 0.8713], ["O", 0.4407, 0.8983, 0.7383], ["O", 0.1637, 0.8566, 0.7628]]}, "definitions": "The barrier for holes is the channel's valence edge less the insulator's, and that for electrons is the insulator's conduction edge less the channel's. By our own rule, the glass's valence edge passes over one filled level for every 20 anions, which in oxides usually puts it 0.2 to 0.7 eV under the highest, and with nitrogen can put it further. Its conduction edge passes over up to as many empty levels that are spread over fewer than ten atoms.", "run_times": ["r²SCAN and HSE06 on the channel's crystal in our DFT code (8 atoms): 26 s on 16 vCPUs (Intel Xeon).", "melt, quench and vibrations of the glass with PET-MAD, 6 runs (96 atoms): 2,016 to 2,925 s each on 4 vCPUs (AMD EPYC).", "r²SCAN relaxation of the glass in our DFT code, 6 runs (96 atoms): 234 to 653 s each on 16 vCPUs (AMD EPYC, Intel Xeon).", "levels of the glass in our DFT code, once with HSE06 and twice with dielectric-dependent PBE0, 6 runs (96 atoms): 194 to 673 s each on 16 vCPUs (AMD EPYC, Intel Xeon).", "melt and quench of the insulator on the channel with PET-MAD, 10 runs (216 atoms): 495 to 1,370 s each on 16 vCPUs (AMD EPYC, Intel Xeon).", "r²SCAN relaxation of the stack in our DFT code, 10 runs (216 atoms): 96 to 228 s each on 16 vCPUs (AMD EPYC, Intel Xeon)."]}